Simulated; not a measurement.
{"formula": "AgCd5Cl12", "space_group": "C2/m", "property": "magnetic ordering temperature, exchange couplings and magnons", "method": {"name": "r²SCAN+rVV10 fit to collinear orders' energies, with a classical Monte Carlo", "program": "The DFT code and UppASD 6.0.2", "known_error": "Our tests had too few crystals with such spins to give its error."}, "notes": ["These values belong to the calculated collinear order, which may well not be the real one, and another order would have others.", "The couplings are from the energies of collinear orders, with the relaxed crystal held. 10 runs were made, in cells of up to 36 atoms. The k-meshes have 24 points.", "The model leaves out anisotropy, which can hold a collinear order against a small gain.", "The Curie–Weiss temperature is much rougher than an ordering temperature, and can have the wrong sign where couplings compete.", "A coupling's neighbours are the number of such pairs that an atom of its first site has, on average.", "With the same couplings, quantum spins S would have mean-field and Curie–Weiss temperatures (S + 1)/S times as large as these classical ones.", "The remaining notes are on the crystal's structure and ground state.", "Without a U, the gap in r²SCAN+rVV10 of a compound with moments on an open d shell can be several times too narrow.", "r²SCAN+rVV10 can choose the wrong magnetic order, or give one to a crystal that really has none."], "caution": "Some of these results are doubtful; see the notes after them.", "structure": {"cell": {"a": 6.711, "b": 11.319, "c": 11.911, "beta": 102.63}, "sites": [["Ag", "2a", 0, 0, 0], ["Cd", "2d", 0, 0.5, 0.5], ["Cd", "4g", 0, 0.3386, 0], ["Cd", "4h", 0, 0.1666, 0.5], ["Cl", "4i", 0.1211, 0, 0.3766], ["Cl", "4i", 0.3067, 0, 0.8678], ["Cl", "8j", 0.199, 0.1606, 0.1187], ["Cl", "8j", 0.1189, 0.3325, 0.3757]], "relaxed_in": "r²SCAN+rVV10", "starting_structure": "a calculated one from the Alexandria database"}, "values": {"neel_temperature_K": null, "mean_field_temperature_K": null, "curie_weiss_temperature_K": -0.6, "model_keeps_the_order": false, "magnon_bandwidth_meV": null, "mean_spins_with_what_they_induce_μB": {"Ag": 1.0}, "chief_couplings": [{"pair": "Ag–Ag", "distance_Å": 6.58, "neighbours": 4, "spins": "half opposed", "J_meV": 0.09}, {"pair": "Ag–Ag", "distance_Å": 6.71, "neighbours": 2, "spins": "opposed", "J_meV": -0.26}, {"pair": "Ag–Ag", "distance_Å": 11.91, "neighbours": 2, "spins": "opposed", "J_meV": 0.0}]}, "ground_state": {"method": "r²SCAN+rVV10", "program": "dft", "energy_above_hull_meV_per_atom": 12, "magnetic_order": "antiferromagnetic", "kind_of_order_is_decided_in_this_method": false}, "notes_on_the_results": {"notes": ["They are fitted to E = −Σ J e·e over pairs of unit vectors, so a positive J favours parallel spins. There are 3 couplings, out to 11.9 Å, which take in those of longer bonds. The fit misses the energies by 0.00 meV per spin, where those energies span 0.71 meV per spin. Divalent silver is like divalent copper, for which KCuF₃ came out over four times too warm, and it has hardly been tested here.", "All of one atom's couplings add up to: Ag +0.53 meV. In such a sum each counts as positive where it favours this order. In the model, parallel spins lie 0.34 meV per spin above this order, with the structure held.", "Cooled in UppASD, the model ends in a spiral or canted state, 0.02 meV per spin below this order. That gain is 5.9% of the cooled state's energy. In that state the Ag–Ag pairs at 6.58 Å that are opposed in this order have a mean cosine of +0.17, and the Ag–Ag pairs at 6.58 Å that are parallel in this order have a mean cosine of +0.17.", "In a classical Monte Carlo (UppASD) the cooled state orders at 0.57 K, against 2.2 K in mean field. Since that state isn't the collinear order that was calculated, neither of its temperatures is given as a value.", "The remaining notes are on the crystal's structure and ground state.", "The magnetic order is undecided, since the lowest states are too close to rank with confidence."]}, "run_times": {"this_property": ["r²SCAN+rVV10 single point, 10 runs (36 atoms, 24 k-points, spin-polarised): 14 to 54 s each on 16 vCPUs (Intel Xeon), summing to 4.8 min.", "UppASD, classical Heisenberg Monte Carlo temperature scan with the model's ground state (2 spins and 8 couplings per cell, supercells of some thousands of spins): 1.9 min on 16 vCPUs (AMD EPYC).", "Together these used 1.8 vCPU-hours."]}}